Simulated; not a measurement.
{"formula": "Ag4AsSe5", "space_group": "I4", "property": "Bader charges", "method": {"name": "r²SCAN, with Bader's analysis of the density", "program": "our DFT code", "known_error": "In our tests on over 100 crystals, our DFT code's and VASP's mean charges of an element differed by 0.01 e in the median, and by about 0.3 e at most, in perchlorates, where our DFT code's match a calculation with all the electrons."}, "notes": ["Sites are numbered by element in the order of the structure's list, and are given only where an element's atoms differ by 0.05 e or more.", "A Bader charge is not an oxidation state: in a salt it's usually smaller, and in an alloy it also counts how the atoms share the space.", "Our own script averages the atoms' charges, and gives any maximum of the density on a bond between two like atoms of a non-metal or metalloid to those atoms.", "Electrons between the atoms, as in an electride, count as an atom's unless the density has a maximum there."], "structure": {"cell": {"a": 8.755, "c": 5.462}, "sites": [["Ag", "8c", 0.1034, 0.2954, 0], ["As", "2a", 0, 0, 0.489], ["Se", "2a", 0, 0, 0.0396], ["Se", "8c", 0.0858, 0.2935, 0.5016]], "relaxed_in": "r²SCAN", "starting_structure": "a calculated one from the Alexandria database"}, "values": {"mean_charges_e": {"Ag": 0.42, "As": 0.58, "Se": -0.45}, "charges_of_unlike_sites_e": {"Se1": -0.39, "Se2": -0.47}, "mean_basin_volumes_Å3": {"Ag": 18.2, "As": 17.4, "Se": 23.8}}, "ground_state": {"method": "r²SCAN", "program": "our DFT code", "energy_above_hull_meV_per_atom": 51, "magnetic_order": "none"}, "run_times": {"this_property": ["Our DFT code, r²SCAN single point with Bader charges (10 atoms, 500 k-points): 69 s on 4 vCPUs (Intel Xeon)."]}}